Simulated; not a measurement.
{"formula": "Sr2InGa2", "space_group": "C2/m", "property": "surface energy and work function", "of": {"face": "(0 0 1)", "terminations": ["Sr, with In at 0.24 Å beneath it as cut", "SrGa, with SrGa at 2.15 Å beneath it as cut"]}, "method": {"name": "r²SCAN on a slab", "program": "dft", "known_error": "In our r²SCAN tests, work functions were 0.2 eV too low on average and up to 0.7 (37 faces of 16 crystals), and five elements' mean surface energies within 21% of measurement; compounds' are untested."}, "notes": ["The surface stress is rough: in our test on one face of a metal, it went from 0.8 to 1.9 N/m with the mesh and the thickness.", "The cut breaks 10.8 Sr–Ga (3.42 to 3.52 Å), 10.8 Sr–Sr (4.04 to 4.10 Å), 7.2 Sr–In (3.58 Å) and 3.6 In–Ga (2.88 Å) bonds per nm², for the two new faces together.", "The slab's two sides differ, so its energy and stress are their means, and any pair of numbers is in the order of the terminations.", "The slab is bare and stoichiometric. A learned potential (PET-OMat) chose its cut and starting positions, from which r²SCAN relaxed it, with its middle held. A reconstruction may have been missed, and no other thickness was tried."], "values": {"mean_surface_energy_J_per_m2": 0.65, "work_function_eV": [2.65, 2.67], "mean_tensile_surface_stress_averaged_over_directions_N_per_m": 0.2, "outer_atoms_move_out_from_slab_middle_A": [{"Sr": -0.06}, {"Sr": 0.05, "Ga": -0.3}]}, "structure": {"cell": {"a": 11.665, "b": 4.756, "c": 11.616, "beta": 118.5}, "sites": [["Sr", "4i", 0.0058, 0, 0.3262], ["Sr", "4i", 0.1892, 0, 0.1061], ["In", "4i", 0.2793, 0, 0.65], ["Ga", "4i", 0.3682, 0, 0.4504], ["Ga", "4i", 0.4819, 0, 0.1042]], "relaxed_in": "r²SCAN", "starting_structure": "a calculated one from the Alexandria database", "slab": {"atoms": 20, "thickness_A": 20.4, "surface_cell": {"a": 4.76, "b": 6.3, "gamma": 67.8}}}, "ground_state": {"method": "r²SCAN", "program": "dft", "energy_above_hull_meV_per_atom": 54, "magnetic_order": "none"}, "run_times": {"this_property": ["The learned potential PET-OMat, first guess at the structure, which DFT may not use (10 atoms): 12 s on 4 vCPUs (AMD EPYC).", "The learned potential PET-OMat, screening and relaxations of candidate slabs, 3 runs (at most 112 atoms): from 30 s (1 face) to 4.5 min (14 faces) on 16 vCPUs (AMD EPYC), summing to 6.1 min.", "r²SCAN relaxation in a fixed cell, 3 runs (cell with vacuum): from 30 s (20 atoms, 64 k-points, 5 steps) to 60 s (50 atoms, 16 k-points, 6 steps) on 16 vCPUs (AMD EPYC), summing to 2.2 min.", "r²SCAN single point, 6 runs: from 32 s (10 atoms, 864 k-points) to 1.9 min (20 atoms, 144 k-points, cell with vacuum) on 16 vCPUs, summing to 5.3 min.", "Together these used 3.7 vCPU-hours.", "These runs were for 3 cuts of its faces together."]}}